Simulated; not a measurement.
{"formula": "LaTe", "space_group": "Fm-3m", "property": "relaxed structure and ground state", "method": {"name": "vdW-DF-cx", "program": "VASP 6.6.1", "in_general": "The crystal is relaxed with density functional theory in VASP, a plane-wave PAW code, using vdW-DF-cx, a nonlocal van der Waals functional, with spin. DFT starts from a learned potential's guess (PET-MAD or PET-OMat) where that lies near the starting structure, and from the starting structure too where the guess goes far. A few collinear magnetic orders are tried wherever a moment survives, and the relaxation keeps the starting symmetry unless such an order lowers it. All this is at 0 K, for perfectly ordered crystals, without zero-point energy, spin–orbit coupling or a Hubbard U. VASP gives the energies, forces and stresses, and our own optimiser moves the atoms and the cell, with the stress corrected for the finite cutoff."}, "values": {"volume_Å3_per_atom": 32.86, "density_g_per_cm3": 6.73, "formation_energy_eV_per_atom": -1.607, "band_gap_eV": 0.0, "magnetic_order": "none"}, "structure": {"cell": {"a": 6.406}, "sites": [["La", "4a", 0, 0, 0], ["Te", "4b", 0.5, 0.5, 0.5]], "relaxed_in": "vdW-DF-cx", "starting_structure": "a measured one from the Crystallography Open Database", "before_relaxation": {"space_group": "Fm-3m", "cell": {"a": 6.436}, "sites": [["La", "4a", 0, 0, 0], ["Te", "4b", 0.5, 0.5, 0.5]]}}, "measured": ["Measured at an unlisted temperature: a = 6.436 Å (Ramsey et al., Inorganic Chemistry 4, 1154, 1965; COD 4344351). The relaxed volume is 1.4% smaller."], "notes_on_the_results": {"notes": ["Relaxed LaTe: space group Fm-3m, 2 atoms in the primitive cell, 32.86 Å³ per atom, 6.73 g/cm³", "Neighbours: La has 6 Te at 3.20 Å [LaTe₆ octahedron]. Te has 6 La at 3.20 Å.", "Formation energy: −1.607 eV per atom, from double hcp La (space group P6_3/mmc) and trigonal Te (space group P3_121).", "Magnetism: no moments. No lower state came from starting with parallel spins.", "Band gap (vdW-DF-cx): none, so it is a metal. The density of states at the Fermi level, averaged over about 0.1 eV, is 0.73 per eV per atom."]}, "run_times": {"this_calculation": ["VASP, vdW-DF-cx single point, 3 runs (2 atoms, light settings): from 10 s (9×9×9 k-mesh) to 26 s (4×4×4 k-mesh, spin-polarised) on 16 vCPUs (AMD EPYC), summing to 50 s.", "The learned potential PET-OMat, finite-difference Hessian to precondition DFT's relaxation, 2 runs (2 atoms): 17 to 18 s each on 4 vCPUs (AMD EPYC).", "VASP, vdW-DF-cx relaxation, 2 runs (2 atoms, 3 steps): 43 s (9×9×9 k-mesh) and 47 s (12×12×12 k-mesh) on 16 vCPUs (AMD EPYC).", "VASP, vdW-DF-cx single point with band energies (2 atoms, 9×9×9 k-mesh, bands at 72 k-points): 26 s on 16 vCPUs (AMD EPYC).", "Together these used 47 vCPU-minutes."]}}